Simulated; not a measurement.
{"formula": "VF4", "space_group": "C2/m", "property": "electric field gradients and quadrupole couplings", "method": {"name": "r²SCAN+U+rVV10 (U = 1 eV on V)", "program": "dft", "known_error": "In our tests on 74 crystals, none a known magnet or with a U, 83 quadrupole couplings lay typically 10% from the measured ones, but small ones can be far off, and in four salts with nearly degenerate d orbitals Fe's Mössbauer splittings were mostly 1.6 to 3 times too large."}, "notes": ["The gradients are for atoms at rest. Vzz is the tensor's principal value of largest size. A coupling is the size of eQVzz/h, for the isotope's tabulated quadrupole moment Q (Stone, IAEA, INDC(NDS)-0833, 2021). A site's number counts its element's sites in the structure's order.", "The gradients are those of the magnetic state, whose order, uneven filling of the orbitals or slight distortion can give a site a gradient or an asymmetry that the structure's symmetry forbids. Where it makes a site's atoms differ, the largest is given. An NQR line leaves out the hyperfine field of that order, which would split it.", "The remaining notes are on the crystal's structure and ground state.", "In our tests on five chlorides and bromides, the gap in r²SCAN with a U was up to 1.5 eV too narrow. We have tested no fluoride, whose gap may be several eV too narrow.", "r²SCAN+U+rVV10 can choose the wrong magnetic order, or give one to a crystal that really has none.", "A U can give moments to a compound with one d electron that really has none, as it does the metal SrVO₃, and VO₂, whose ions really pair."], "caution": "Some of these results are doubtful; see the notes after them.", "values": {"sites": {"V": {"Vzz_1e21_V_per_m2": -4.41, "asymmetry": 0.72, "Vzz_axis": "towards a neighbouring F", "isotope": "51V", "quadrupole_coupling_size_MHz": 5.54, "highest_NQR_line_MHz": 1.12}, "F1": {"Vzz_1e21_V_per_m2": 2.65, "asymmetry": 0.24}, "F2": {"Vzz_1e21_V_per_m2": -7.91, "asymmetry": 0.95}}}, "structure": {"cell": {"a": 9.806, "b": 3.018, "c": 4.617, "beta": 116.52}, "sites": [["V", "2a", 0, 0, 0], ["F", "4i", 0.1173, 0, 0.4125], ["F", "4i", 0.3882, 0, 0.051]], "relaxed_in": "r²SCAN+U+rVV10 (U = 1 eV on V)", "starting_structure": "a calculated one from the Materials Project"}, "ground_state": {"method": "r²SCAN+U+rVV10", "program": "dft", "energy_above_hull_meV_per_atom": 52, "magnetic_order": "ferromagnetic", "kind_of_order_is_decided_in_this_method": false}, "notes_on_the_results": {"notes": ["By Löwdin's projections, V's d orbitals hold 2.95 electrons, and dxy + dx²−y² − (dxz + dyz)/2 − dz² is +0.46, with z along the axis of Vzz. These counts move charge from anions to cations, so they compare only between sites with like neighbours, and to about 0.03 electron. A positive imbalance makes Vzz more positive, but uneven p orbitals, which aren't counted, often outweigh it.", "Where the asymmetry is near 1, Vzz's sign and axis say little.", "The remaining notes are on the crystal's structure and ground state.", "The crystal's relaxation began in space group Pc with 10 atoms in the primitive cell, and ended within 0.03 Å of the higher symmetry of space group C2/m.", "The crystal lies 52 meV per atom above another structure of this formula, a measured one (COD 1539645) in space group P2_1/c.", "The magnetic order is undecided, since the lowest states are too close to rank with confidence.", "The electrons with a U may settle in several states, and this is the lowest that a search found in this cell."]}, "run_times": {"this_property": ["r²SCAN+U+rVV10 single point with electric field gradients (10 atoms, 288 k-points, spin-polarised): 23 s on 16 vCPUs (Intel Xeon).", "r²SCAN+U+rVV10 single point (10 atoms, 288 k-points, spin-polarised): 24 s on 16 vCPUs (Intel Xeon).", "Together these used 13 vCPU-minutes."]}}